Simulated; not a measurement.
{"formula": "AgAlO2", "space_group": "Pna2_1", "property": "band gap under pressure", "method": {"name": "r²SCAN, from cells of slightly less and more volume with the shape and atoms relaxed, at 0 K", "program": "dft", "known_error": "In our tests of r²SCAN on nine mostly stiff crystals without moments, the gap's dE/d ln V was on average 1.0 eV from the measured one and its dE/dP 7 meV per GPa, though a soft crystal's error per GPa can be many times that."}, "notes": ["The remaining notes are on the crystal's structure and ground state.", "A real form can lie above another if it is made at high pressure or temperature. DFT can also misrank two forms, as r²SCAN puts rutile above anatase, and hcp Co above bcc.", "r²SCAN puts Cu's and Ag's filled d levels too high, so such a compound's gap is typically 0.8 to 1.5 eV too narrow, and can close."], "values": {"gap_slope_with_pressure_meV_per_GPa": 8.4, "gap_slope_with_log_volume_eV": -1.0, "least_direct_gap_slope_with_log_volume_eV": -1.19, "hydrostatic_bulk_modulus_GPa": 119}, "structure": {"cell": {"a": 5.394, "b": 6.969, "c": 5.418}, "sites": [["Ag", "4a", 0.0534, 0.1351, 0], ["Al", "4a", 0.0644, 0.6246, -0.0004], ["O", "4a", 0.0313, 0.5682, 0.3142], ["O", "4a", 0.1216, 0.1735, 0.4353]], "relaxed_in": "r²SCAN", "starting_structure": "a measured one from the Crystallography Open Database"}, "ground_state": {"method": "r²SCAN", "program": "dft", "energy_above_hull_meV_per_atom": 83, "band_gap_eV": 1.28, "magnetic_order": "none"}, "notes_on_the_results": {"notes": ["With 2% less and more volume (steps of 0.02 in ln V), and the shape and atoms relaxed, the pressure changes by +2.45 and −2.31 GPa, which is a bulk modulus of 119 GPa. Each 1% of volume changes a by 0.57%, b by 0.24% and c by 0.19%.", "The r²SCAN gap changes by +20 meV when squeezed and by −20 meV when stretched, so dE/d ln V is −1.00 eV and dE/dP is 8.4 meV per GPa.", "The least direct gap changes by +27 meV when squeezed and by −21 meV when stretched, so its dE/d ln V is −1.19 eV and its dE/dP is 10.0 meV per GPa.", "The remaining notes are on the crystal's structure and ground state.", "The crystal lies 83 meV per atom above another structure of this formula, a measured one (COD 1509232) in space group P6_3/mmc."]}, "run_times": {"this_property": ["r²SCAN relaxation in a fixed cell, 6 runs (16 atoms, 200 k-points): from 21 s (1 step) to 59 s (5 steps) on 16 vCPUs, summing to 4.3 min.", "r²SCAN single point with band energies, 3 runs (16 atoms, 54 k-points, bands at 43 k-points): 19 to 20 s each on 4 vCPUs (AMD EPYC), summing to 59 s.", "Together these used 73 vCPU-minutes."]}}